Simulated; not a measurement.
{"series": "A free film of non-polar orthorhombic (Pbcn) HfO2 with (111) faces, at its crystal's own lattice, bare", "what_changes": "the thickness", "about": "These values are gathered from the members' own records, and the series may have further members that aren't given here. A pair of members is compared in the methods that have both. The methods disagree on it if two put it in opposite orders, each by more than any stated margin, and it's otherwise too close to tell if one is within that margin. Signs are counted likewise. A percentage is null where the mean size is within the margin. Agreement between methods doesn't show that they're right.", "quantities": [{"quantity": "the mean surface energy of its two faces, in J/m²", "methods_and_checks": ["Single points, in VASP unless another code is named, on r²SCAN+rVV10 structures that the learned potential PET-MAD searched, at 0 K with static nuclei. One-shot HSE06 is HSE06's energy and levels on r²SCAN+rVV10's orbitals, without self-consistency. r²SCAN+rVV10's bare surface energies, as means over Wulff shapes, against 17 measured on oxides, nearly all by calorimetry on powders: 28% off on average (our mark is 25%), and 7 are too large in size; the changes between them are 79% off (mark 50%), and 37 of 49 go the right way. This missed our marks. The measurements disagree too: monoclinic ZrO2 has 3.45 J/m² by its heat of solution (Radha et al., 2009), and 1.93 by that of adsorbing water (Drazin and Castro, 2015). r²SCAN+rVV10's shifts of the outer atoms, against 18 from diffraction on TiO2, Al2O3, MgO and ZnO: 64% off on average (our mark is 40%), and 12 are too large in size; 16 of 18 have the right sign. This missed our marks. A search with twice the effort, from another seed, found a lower form, by over 0.02 J/m², in 0 of 40 bare films that keep their phase. The largest gain was 0.00 J/m², or 0% of their mean surface energy. The records give the forms so found, but a film with no such start may have missed as much."], "members": [{"member": "2 layers", "note": "A film that we count as having left this phase is 0.10 J/m² lower in r²SCAN+rVV10.", "r²SCAN+rVV10": 1.669, "r²SCAN": 1.462, "PBEsol": 1.346, "LDA": 1.55, "one-shot HSE06": 1.333, "HSE06": 1.329}, {"member": "3 layers", "note": "A film that we count as having left this phase is 0.16 J/m² lower in r²SCAN+rVV10. Any faces with which it leaves its phase are passed over, so its faces needn't be those that it has at other thicknesses.", "r²SCAN+rVV10": 1.69, "r²SCAN": 1.476, "PBEsol": 1.357, "LDA": 1.556, "one-shot HSE06": 1.346, "HSE06": 1.341}, {"member": "4 layers", "note": "A film that we count as having left this phase is 0.21 J/m² lower in r²SCAN+rVV10. Any faces with which it leaves its phase are passed over, so its faces needn't be those that it has at other thicknesses.", "r²SCAN+rVV10": 1.707, "r²SCAN": 1.49, "PBEsol": 1.373, "LDA": 1.575, "one-shot HSE06": 1.358}, {"member": "5 layers", "note": "A film that we count as having left this phase is 0.27 J/m² lower in r²SCAN+rVV10. Any faces with which it leaves its phase are passed over, so its faces needn't be those that it has at other thicknesses.", "r²SCAN+rVV10": 1.707, "r²SCAN": 1.488, "PBEsol": 1.371, "LDA": 1.572, "one-shot HSE06": 1.355}, {"member": "8 layers", "note": "A film that we count as having left this phase is 0.45 J/m² lower in r²SCAN+rVV10. Any faces with which it leaves its phase are passed over, so its faces needn't be those that it has at other thicknesses.", "r²SCAN+rVV10": 1.707, "r²SCAN": 1.487, "PBEsol": 1.371, "LDA": 1.575, "one-shot HSE06": 1.352}], "agreement": {"margin": 0.02, "all methods": {"on_each_member's_sign": {"agree": 5, "disagree": 0}, "on_each_pair's_order": {"agree": 2, "disagree": 0, "too_close_to_tell": 8}}, "r²SCAN against r²SCAN+rVV10": {"on_each_member's_sign": {"agree": 5, "disagree": 0}, "on_each_pair's_order": {"agree": 3, "disagree": 0, "too_close_to_tell": 7}, "mean_difference": -0.215, "mean_absolute_difference_as_percent_of_the_mean_size": 12.7, "mean_absolute_difference_in_changes_between_members_as_percent_of_their_mean_size": null}, "PBEsol against r²SCAN+rVV10": {"on_each_member's_sign": {"agree": 5, "disagree": 0}, "on_each_pair's_order": {"agree": 3, "disagree": 0, "too_close_to_tell": 7}, "mean_difference": -0.332, "mean_absolute_difference_as_percent_of_the_mean_size": 19.6, "mean_absolute_difference_in_changes_between_members_as_percent_of_their_mean_size": null}, "LDA against r²SCAN+rVV10": {"on_each_member's_sign": {"agree": 5, "disagree": 0}, "on_each_pair's_order": {"agree": 3, "disagree": 0, "too_close_to_tell": 7}, "mean_difference": -0.13, "mean_absolute_difference_as_percent_of_the_mean_size": 7.7, "mean_absolute_difference_in_changes_between_members_as_percent_of_their_mean_size": null}, "one-shot HSE06 against r²SCAN+rVV10": {"on_each_member's_sign": {"agree": 5, "disagree": 0}, "on_each_pair's_order": {"agree": 2, "disagree": 0, "too_close_to_tell": 8}, "mean_difference": -0.347, "mean_absolute_difference_as_percent_of_the_mean_size": 20.5, "mean_absolute_difference_in_changes_between_members_as_percent_of_their_mean_size": null}, "HSE06 against r²SCAN+rVV10": {"on_each_member's_sign": {"agree": 2, "disagree": 0}, "on_each_pair's_order": {"agree": 0, "disagree": 0, "too_close_to_tell": 1}, "mean_difference": -0.345, "mean_absolute_difference_as_percent_of_the_mean_size": 20.5, "mean_absolute_difference_in_changes_between_members_as_percent_of_their_mean_size": 42.9}}}, {"quantity": "the film's energy over the compound's usual crystal, in meV per cation", "methods_and_checks": ["Single points, in VASP unless another code is named, on r²SCAN+rVV10 structures that the learned potential PET-MAD searched, at 0 K with static nuclei. One-shot HSE06 is HSE06's energy and levels on r²SCAN+rVV10's orbitals, without self-consistency. r²SCAN+rVV10's bare surface energies, as means over Wulff shapes, against 17 measured on oxides, nearly all by calorimetry on powders: 28% off on average (our mark is 25%), and 7 are too large in size; the changes between them are 79% off (mark 50%), and 37 of 49 go the right way. This missed our marks. The measurements disagree too: monoclinic ZrO2 has 3.45 J/m² by its heat of solution (Radha et al., 2009), and 1.93 by that of adsorbing water (Drazin and Castro, 2015). r²SCAN+rVV10's shifts of the outer atoms, against 18 from diffraction on TiO2, Al2O3, MgO and ZnO: 64% off on average (our mark is 40%), and 12 are too large in size; 16 of 18 have the right sign. This missed our marks. A search with twice the effort, from another seed, found a lower form, by over 0.02 J/m², in 0 of 40 bare films that keep their phase. The largest gain was 0.00 J/m², or 0% of their mean surface energy. The records give the forms so found, but a film with no such start may have missed as much."], "members": [{"member": "2 layers", "note": "A film that we count as having left this phase is 0.10 J/m² lower in r²SCAN+rVV10.", "r²SCAN+rVV10": 1373.5, "r²SCAN": 1190.6, "PBEsol": 1143.3, "LDA": 1348.4, "one-shot HSE06": 1066.5, "HSE06": 1063.3}, {"member": "3 layers", "note": "A film that we count as having left this phase is 0.16 J/m² lower in r²SCAN+rVV10. Any faces with which it leaves its phase are passed over, so its faces needn't be those that it has at other thicknesses.", "r²SCAN+rVV10": 966.2, "r²SCAN": 831.4, "PBEsol": 812.6, "LDA": 963.9, "one-shot HSE06": 738.9, "HSE06": 736.9}, {"member": "4 layers", "note": "A film that we count as having left this phase is 0.21 J/m² lower in r²SCAN+rVV10. Any faces with which it leaves its phase are passed over, so its faces needn't be those that it has at other thicknesses.", "r²SCAN+rVV10": 761.3, "r²SCAN": 651.9, "PBEsol": 648.7, "LDA": 776.1, "one-shot HSE06": 575.3}, {"member": "5 layers", "note": "A film that we count as having left this phase is 0.27 J/m² lower in r²SCAN+rVV10. Any faces with which it leaves its phase are passed over, so its faces needn't be those that it has at other thicknesses.", "r²SCAN+rVV10": 632.9, "r²SCAN": 539.5, "PBEsol": 544.9, "LDA": 656.9, "one-shot HSE06": 472.4}, {"member": "8 layers", "note": "A film that we count as having left this phase is 0.45 J/m² lower in r²SCAN+rVV10. Any faces with which it leaves its phase are passed over, so its faces needn't be those that it has at other thicknesses.", "r²SCAN+rVV10": 440.8, "r²SCAN": 371.8, "PBEsol": 390.5, "LDA": 480.4, "one-shot HSE06": 319.2}], "agreement": {"margin": 3.0, "all methods": {"on_each_member's_sign": {"agree": 5, "disagree": 0}, "on_each_pair's_order": {"agree": 10, "disagree": 0}}, "r²SCAN against r²SCAN+rVV10": {"on_each_member's_sign": {"agree": 5, "disagree": 0}, "on_each_pair's_order": {"agree": 10, "disagree": 0}, "mean_difference": -118.0, "mean_absolute_difference_as_percent_of_the_mean_size": 14.1, "mean_absolute_difference_in_changes_between_members_as_percent_of_their_mean_size": 12.2}, "PBEsol against r²SCAN+rVV10": {"on_each_member's_sign": {"agree": 5, "disagree": 0}, "on_each_pair's_order": {"agree": 10, "disagree": 0}, "mean_difference": -127.0, "mean_absolute_difference_as_percent_of_the_mean_size": 15.2, "mean_absolute_difference_in_changes_between_members_as_percent_of_their_mean_size": 19.3}, "LDA against r²SCAN+rVV10": {"on_each_member's_sign": {"agree": 5, "disagree": 0}, "on_each_pair's_order": {"agree": 10, "disagree": 0}, "mean_difference": 10.2, "mean_absolute_difference_as_percent_of_the_mean_size": 2.5, "mean_absolute_difference_in_changes_between_members_as_percent_of_their_mean_size": 7.1}, "one-shot HSE06 against r²SCAN+rVV10": {"on_each_member's_sign": {"agree": 5, "disagree": 0}, "on_each_pair's_order": {"agree": 10, "disagree": 0}, "mean_difference": -200.0, "mean_absolute_difference_as_percent_of_the_mean_size": 24.0, "mean_absolute_difference_in_changes_between_members_as_percent_of_their_mean_size": 19.9}, "HSE06 against r²SCAN+rVV10": {"on_each_member's_sign": {"agree": 2, "disagree": 0}, "on_each_pair's_order": {"agree": 1, "disagree": 0}, "mean_difference": -270.0, "mean_absolute_difference_as_percent_of_the_mean_size": 23.1, "mean_absolute_difference_in_changes_between_members_as_percent_of_their_mean_size": 19.9}}}, {"quantity": "the film's gap, in eV", "methods_and_checks": ["Single points, in VASP unless another code is named, on r²SCAN+rVV10 structures that the learned potential PET-MAD searched, at 0 K with static nuclei. One-shot HSE06 is HSE06's energy and levels on r²SCAN+rVV10's orbitals, without self-consistency. The crystals' ionisation energies in HSE06, one-shot or self-consistent, against 9 from photoemission on oxides and GaN: 7% off on average (our mark is 10%), and 3 are too large in size; the changes between them are 71% off (mark 50%), and 24 of 27 go the right way. This missed our marks. A search with twice the effort, from another seed, found a lower form, by over 0.02 J/m², in 0 of 40 bare films that keep their phase. The largest gain was 0.00 J/m², or 0% of their mean surface energy. The records give the forms so found, but a film with no such start may have missed as much. One-shot gaps are wider than self-consistent ones by 10% in TiO2, 32% in CeO2, and within 5% of them in our other compounds that had both."], "members": [{"member": "2 layers", "note": "A film that we count as having left this phase is 0.10 J/m² lower in r²SCAN+rVV10.", "r²SCAN+rVV10": 4.38, "one-shot HSE06": 5.47, "HSE06": 5.34}, {"member": "3 layers", "note": "A film that we count as having left this phase is 0.16 J/m² lower in r²SCAN+rVV10. Any faces with which it leaves its phase are passed over, so its faces needn't be those that it has at other thicknesses.", "r²SCAN+rVV10": 4.56, "one-shot HSE06": 5.66, "HSE06": 5.52}, {"member": "4 layers", "note": "A film that we count as having left this phase is 0.21 J/m² lower in r²SCAN+rVV10. Any faces with which it leaves its phase are passed over, so its faces needn't be those that it has at other thicknesses.", "r²SCAN+rVV10": 4.56, "one-shot HSE06": 5.69}, {"member": "5 layers", "note": "A film that we count as having left this phase is 0.27 J/m² lower in r²SCAN+rVV10. Any faces with which it leaves its phase are passed over, so its faces needn't be those that it has at other thicknesses.", "r²SCAN+rVV10": 4.56, "one-shot HSE06": 5.73}, {"member": "8 layers", "note": "A film that we count as having left this phase is 0.45 J/m² lower in r²SCAN+rVV10. Any faces with which it leaves its phase are passed over, so its faces needn't be those that it has at other thicknesses.", "r²SCAN+rVV10": 4.52, "one-shot HSE06": 5.74}], "agreement": {"margin": 0.05, "all methods": {"on_each_member's_sign": {"agree": 5, "disagree": 0}, "on_each_pair's_order": {"agree": 4, "disagree": 0, "too_close_to_tell": 6}}, "one-shot HSE06 against r²SCAN+rVV10": {"on_each_member's_sign": {"agree": 5, "disagree": 0}, "on_each_pair's_order": {"agree": 4, "disagree": 0, "too_close_to_tell": 6}, "mean_difference": 1.14, "mean_absolute_difference_as_percent_of_the_mean_size": 25.3, "mean_absolute_difference_in_changes_between_members_as_percent_of_their_mean_size": 82.5}, "HSE06 against r²SCAN+rVV10": {"on_each_member's_sign": {"agree": 2, "disagree": 0}, "on_each_pair's_order": {"agree": 1, "disagree": 0}, "mean_difference": 0.96, "mean_absolute_difference_as_percent_of_the_mean_size": 21.5, "mean_absolute_difference_in_changes_between_members_as_percent_of_their_mean_size": 0.0}}}, {"quantity": "the crystal's ionisation energy through the film's faces, as their mean, in eV", "methods_and_checks": ["Single points, in VASP unless another code is named, on r²SCAN+rVV10 structures that the learned potential PET-MAD searched, at 0 K with static nuclei. One-shot HSE06 is HSE06's energy and levels on r²SCAN+rVV10's orbitals, without self-consistency. The crystals' ionisation energies in HSE06, one-shot or self-consistent, against 9 from photoemission on oxides and GaN: 7% off on average (our mark is 10%), and 3 are too large in size; the changes between them are 71% off (mark 50%), and 24 of 27 go the right way. This missed our marks. A search with twice the effort, from another seed, found a lower form, by over 0.02 J/m², in 0 of 40 bare films that keep their phase. The largest gain was 0.00 J/m², or 0% of their mean surface energy. The records give the forms so found, but a film with no such start may have missed as much. One-shot gaps are wider than self-consistent ones by 10% in TiO2, 32% in CeO2, and within 5% of them in our other compounds that had both."], "members": [{"member": "2 layers", "note": "A film that we count as having left this phase is 0.10 J/m² lower in r²SCAN+rVV10.", "r²SCAN+rVV10": 7.46, "one-shot HSE06": 8.2, "HSE06": 8.19}, {"member": "3 layers", "note": "A film that we count as having left this phase is 0.16 J/m² lower in r²SCAN+rVV10. Any faces with which it leaves its phase are passed over, so its faces needn't be those that it has at other thicknesses.", "r²SCAN+rVV10": 7.85, "one-shot HSE06": 8.58, "HSE06": 8.57}, {"member": "4 layers", "note": "A film that we count as having left this phase is 0.21 J/m² lower in r²SCAN+rVV10. Any faces with which it leaves its phase are passed over, so its faces needn't be those that it has at other thicknesses.", "r²SCAN+rVV10": 7.85, "one-shot HSE06": 8.59}, {"member": "5 layers", "note": "A film that we count as having left this phase is 0.27 J/m² lower in r²SCAN+rVV10. Any faces with which it leaves its phase are passed over, so its faces needn't be those that it has at other thicknesses.", "r²SCAN+rVV10": 7.87, "one-shot HSE06": 8.6}, {"member": "8 layers", "note": "A film that we count as having left this phase is 0.45 J/m² lower in r²SCAN+rVV10. Any faces with which it leaves its phase are passed over, so its faces needn't be those that it has at other thicknesses.", "r²SCAN+rVV10": 7.89, "one-shot HSE06": 8.62}], "agreement": {"margin": 0.05, "all methods": {"on_each_member's_sign": {"agree": 5, "disagree": 0}, "on_each_pair's_order": {"agree": 4, "disagree": 0, "too_close_to_tell": 6}}, "one-shot HSE06 against r²SCAN+rVV10": {"on_each_member's_sign": {"agree": 5, "disagree": 0}, "on_each_pair's_order": {"agree": 4, "disagree": 0, "too_close_to_tell": 6}, "mean_difference": 0.734, "mean_absolute_difference_as_percent_of_the_mean_size": 9.4, "mean_absolute_difference_in_changes_between_members_as_percent_of_their_mean_size": 3.4}, "HSE06 against r²SCAN+rVV10": {"on_each_member's_sign": {"agree": 2, "disagree": 0}, "on_each_pair's_order": {"agree": 1, "disagree": 0}, "mean_difference": 0.725, "mean_absolute_difference_as_percent_of_the_mean_size": 9.5, "mean_absolute_difference_in_changes_between_members_as_percent_of_their_mean_size": 2.6}}}, {"quantity": "the mean surface stress, in N/m", "methods_and_checks": ["Single points, in VASP unless another code is named, on r²SCAN+rVV10 structures that the learned potential PET-MAD searched, at 0 K with static nuclei. One-shot HSE06 is HSE06's energy and levels on r²SCAN+rVV10's orbitals, without self-consistency. It hasn't been checked against measurements. A search with twice the effort, from another seed, found a lower form, by over 0.02 J/m², in 0 of 40 bare films that keep their phase. The largest gain was 0.00 J/m², or 0% of their mean surface energy. The records give the forms so found, but a film with no such start may have missed as much."], "members": [{"member": "2 layers", "note": "A film that we count as having left this phase is 0.10 J/m² lower in r²SCAN+rVV10.", "r²SCAN+rVV10": 1.9}, {"member": "3 layers", "note": "A film that we count as having left this phase is 0.16 J/m² lower in r²SCAN+rVV10. Any faces with which it leaves its phase are passed over, so its faces needn't be those that it has at other thicknesses.", "r²SCAN+rVV10": 1.59}, {"member": "4 layers", "note": "A film that we count as having left this phase is 0.21 J/m² lower in r²SCAN+rVV10. Any faces with which it leaves its phase are passed over, so its faces needn't be those that it has at other thicknesses.", "r²SCAN+rVV10": 1.69}, {"member": "5 layers", "note": "A film that we count as having left this phase is 0.27 J/m² lower in r²SCAN+rVV10. Any faces with which it leaves its phase are passed over, so its faces needn't be those that it has at other thicknesses.", "r²SCAN+rVV10": 1.66}, {"member": "8 layers", "note": "A film that we count as having left this phase is 0.45 J/m² lower in r²SCAN+rVV10. Any faces with which it leaves its phase are passed over, so its faces needn't be those that it has at other thicknesses.", "r²SCAN+rVV10": 1.78}]}]}